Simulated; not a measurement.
{"material": "amorphous SiO₂/largely crystalline HfO₂ with an oxide layer of 75% Rb and 25% Nb", "family": "dipole layers between amorphous silica and largely crystalline hafnia", "design": {"dopant": "Nb", "codopant": "Rb", "share": 75}, "added_cations_1e14_per_cm2": {"Nb": 1.81, "Rb": 5.44}, "method": "Learned potentials made this structure. NEP89 quenched the two films, and PET-MAD relaxed them, and then, with every mass set to 25 u, melted the middle of the stack at 5000 K, held it at 3200 K for 4.5 ps, cooled it to 1400 K in 9 ps and then to 100 K, and relaxed it. r²SCAN at 500 eV (PAW, Γ point, dipole correction) then relaxed it for up to 12 steps, towards 0.12 eV/Å. Atoms tagged 0 stayed where the potentials put them, and those tagged 2 moved as one body. The undoped stacks' and crystalline oxides' values were calculated beforehand in the DFT code, with the same PAW files. A threshold shift is the vacuum step of a blank, which is the same stack with a layer of HfO₂, less this stack's.", "check_against_measurements": "This method missed its check: for six elements, differences between mean shifts were 0.32 V off, where 0.25 was allowed and predicting no change gives 0.44. That supports a large change's direction, and not its size. The other quantities are unchecked. No measured shift was compared for Nb. No measured shift was compared for Rb.", "limits": "There is no silicon channel, gate metal or fixed charge, and the layer was put at the interface by hand. The potentials have no explicit long-range electrostatics. PET-MAD's energies favour large dipoles more than r²SCAN's do, so it probably exaggerates differences between layers. The slab's free faces can set its gap. The melt's height is fixed by an assumed volume for each oxide, which the added thickness mostly repeats.", "note": "This is one small glass. Its step scatters from glass to glass by 0.6 to 1.2 V, depending on the layer, so only the mean of many is a prediction. A state's shares are as the DFT code divides it among the atoms, and another division would give other shares.", "zero_of_the_shifts": "The blank only adds HfO₂ to HfO₂, which should shift nothing, yet its vacuum step lies 0.26 ± 0.05 V from that of the stack with no layer, for an unknown cause. So the zero of these shifts is unsure by about that much, and those from the blank were mostly more negative than the measured ones.", "threshold_shift_of_all_cells_V": {"mean": -1.664, "standard_error": 0.115, "cells": 126, "mean_from_the_stack_with_no_layer": -1.396}, "r2SCAN": {"vacuum_step_hafnia_less_silica_eV": -0.021, "slab_gap_eV": 3.298, "highest_filled_state_shares": {"Si": 0.0, "O": 0.94, "Hf": 0.06, "Rb": 0.0, "Nb": 0.0}, "lowest_empty_state_shares": {"Si": 0.0, "O": 0.32, "Hf": 0.06, "Rb": 0.01, "Nb": 0.61}, "threshold_shift_V": -1.14, "largest_force_left_eV_per_angstrom": 0.108, "dopants": {"Nb": {"effective_coordination_number": 4.98, "oxygen_bond_angstrom": 1.962, "share_of_its_oxygens_on_Si": 0.27, "share_of_its_oxygens_on_Hf": 0.55}, "Rb": {"effective_coordination_number": 5.52, "oxygen_bond_angstrom": 2.869, "share_of_its_oxygens_on_Si": 0.46, "share_of_its_oxygens_on_Hf": 0.5}}, "Si_O_Si_bridges": 45, "oxygens_on_one_Si": 6, "O_O_bonds": 0}, "structure_from_the_learned_potentials": {"cell_angstrom": [10.5, 10.5, 30.0], "elements": "Si Si O O Si O Si O Si Si O O O O O O Si O O Si O O Si O O O O O Si O O O O Si O O Si Si O O Si O Si Si O O Si Si O O O O O O Si O O O O O O O Si O O Si O Si Si O O Si O O O O O O Hf O Hf O O O Hf O O O O O O O Hf O O Hf O O O Hf O Hf Hf Hf Hf O Hf O Hf Hf O Hf O O O O O Hf O O Hf Hf O O Hf Hf O O O O O O O O O Hf Hf O O O Hf O Hf Hf O O O Rb Rb Rb O Rb Rb Nb Nb O O O O Rb", "tags": "0101000011100001110111100100111111100110000111000101011000111001111011102221111221112111112212221111212212212112212121122121211112111222112111121111111111111111", "positions_angstrom": [[4.026, 0.804, 6.183], [8.066, 3.288, 12.078], [7.85, 9.579, 5.337], [7.31, 7.203, 9.852], [6.425, 9.243, 6.095], [7.815, 1.216, 8.551], [9.622, 6.257, 6.012], [5.628, 2.714, 8.83], [3.474, 8.625, 9.838], [2.661, 2.649, 10.702], [0.926, 5.86, 11.707], [0.784, 2.546, 5.492], [5.471, 4.987, 5.543], [0.204, 5.222, 5.312], [9.85, 6.064, 7.631], [4.442, 9.616, 10.651], [6.863, 1.974, 9.671], [2.284, 9.566, 9.192], [6.724, 6.075, 7.604], [6.035, 6.669, 8.992], [10.391, 4.426, 9.773], [3.484, 3.896, 10.102], [0.322, 4.368, 11.341], [9.876, 7.841, 5.665], [8.093, 5.905, 5.503], [10.403, 9.014, 13.22], [2.8, 4.302, 5.431], [1.184, 4.244, 7.505], [8.516, 8.051, 10.598], [6.182, 0.969, 10.8], [1.479, 6.373, 9.127], [1.971, 1.79, 9.525], [6.933, 4.18, 12.656], [4.741, 4.057, 9.104], [5.557, 5.301, 9.742], [3.598, 0.368, 7.717], [8.024, 10.09, 8.461], [1.093, 7.033, 10.563], [8.167, 7.87, 12.16], [4.524, 2.376, 6.027], [1.084, 0.961, 5.795], [5.212, 10.276, 5.711], [9.383, 9.387, 5.907], [8.647, 1.136, 14.205], [8.273, 1.796, 12.783], [3.264, 1.797, 14.581], [1.238, 4.073, 5.893], [2.177, 0.593, 8.505], [4.113, 4.438, 7.684], [2.514, 7.785, 10.917], [6.049, 7.687, 5.696], [10.297, 0.919, 14.316], [2.629, 0.649, 5.315], [4.637, 7.639, 9.084], [4.787, 0.461, 11.452], [6.734, 9.429, 7.697], [9.28, 9.691, 7.512], [1.032, 0.646, 7.383], [7.826, 2.971, 10.472], [1.518, 3.301, 11.633], [10.109, 7.689, 10.382], [10.432, 10.447, 5.214], [4.257, 4.004, 6.127], [8.046, 10.131, 14.382], [9.563, 3.987, 12.225], [0.756, 10.291, 13.553], [2.117, 9.893, 14.516], [0.467, 5.274, 8.525], [3.044, 0.557, 13.68], [8.298, 9.526, 9.949], [3.805, 1.747, 11.368], [6.55, 6.152, 6.01], [5.547, 9.904, 23.974], [8.013, 8.485, 22.632], [2.997, 10.028, 24.087], [7.849, 6.878, 17.401], [6.472, 4.486, 16.506], [0.342, 1.242, 22.176], [0.215, 3.236, 18.909], [0.02, 10.056, 24.13], [9.849, 1.481, 23.777], [1.578, 1.789, 18.168], [0.288, 8.346, 22.031], [4.116, 6.731, 16.915], [9.616, 4.819, 23.645], [9.51, 9.6, 19.838], [7.994, 9.863, 17.822], [5.938, 8.092, 18.74], [7.825, 6.592, 20.643], [0.276, 4.891, 22.08], [3.108, 6.686, 24.015], [8.037, 4.633, 22.46], [2.587, 1.329, 19.738], [0.612, 3.144, 23.924], [8.482, 6.511, 24.105], [6.768, 10.09, 22.404], [3.541, 4.606, 18.436], [1.412, 6.597, 20.329], [1.514, 2.959, 20.429], [8.05, 3.331, 16.907], [5.577, 1.429, 22.168], [2.526, 6.287, 18.182], [4.252, 8.368, 23.526], [1.942, 3.14, 22.398], [4.351, 8.55, 19.815], [2.765, 8.395, 22.111], [1.653, 10.091, 22.481], [6.23, 5.052, 19.149], [4.304, 1.181, 23.778], [8.604, 0.798, 19.084], [9.557, 1.981, 17.694], [9.674, 8.16, 23.682], [0.422, 6.571, 23.986], [7.081, 0.1, 20.415], [2.842, 4.933, 22.171], [6.506, 3.307, 20.95], [5.83, 1.872, 24.786], [4.536, 4.683, 20.154], [3.957, 6.615, 19.91], [8.699, 3.091, 24.486], [6.978, 6.46, 22.588], [7.961, 4.49, 20.268], [8.088, 1.001, 23.056], [9.391, 4.62, 15.988], [4.371, 5.068, 23.68], [5.925, 6.119, 17.464], [1.668, 10.175, 20.434], [9.967, 7.475, 18.553], [0.843, 4.919, 18.008], [3.528, 3.145, 23.849], [8.916, 4.582, 18.453], [5.326, 8.612, 21.692], [6.964, 2.052, 18.434], [5.6, 6.897, 23.962], [2.782, 1.277, 22.257], [1.735, 6.595, 22.417], [5.779, 1.642, 20.044], [4.338, 0.175, 19.473], [6.06, 4.424, 24.466], [9.158, 2.714, 20.191], [0.736, 8.383, 19.899], [9.508, 7.373, 15.333], [8.042, 8.209, 18.953], [6.889, 2.938, 23.546], [4.504, 0.036, 13.023], [4.059, 2.692, 20.19], [8.009, 2.053, 15.363], [1.237, 3.168, 15.486], [5.697, 6.464, 12.39], [1.955, 7.107, 14.112], [1.786, 0.58, 12.532], [0.513, 9.863, 16.812], [5.723, 9.872, 16.169], [8.442, 8.259, 14.078], [9.899, 6.14, 16.99], [2.49, 8.413, 18.739], [1.143, 6.809, 16.614], [5.358, 5.38, 21.962], [6.845, 7.682, 14.601], [5.368, 3.236, 14.446]]}, "structure_after_r2SCAN": {"cell_angstrom": [10.5, 10.5, 30.0], "elements": "Si Si O O Si O Si O Si Si O O O O O O Si O O Si O O Si O O O O O Si O O O O Si O O Si Si O O Si O Si Si O O Si Si O O O O O O Si O O O O O O O Si O O Si O Si Si O O Si O O O O O O Hf O Hf O O O Hf O O O O O O O Hf O O Hf O O O Hf O Hf Hf Hf Hf O Hf O Hf Hf O Hf O O O O O Hf O O Hf Hf O O Hf Hf O O O O O O O O O Hf Hf O O O Hf O Hf Hf O O O Rb Rb Rb O Rb Rb Nb Nb O O O O Rb", "tags": "0101000011100001110111100100111111100110000111000101011000111001111011102221111221112111112212221111212212212112212121122121211112111222112111121111111111111111", "positions_angstrom": [[4.026, 0.804, 6.183], [8.049, 3.328, 12.097], [7.85, 9.579, 5.337], [7.321, 7.19, 9.908], [6.425, 9.243, 6.095], [7.815, 1.216, 8.551], [9.622, 6.257, 6.012], [5.628, 2.714, 8.83], [3.484, 8.629, 9.831], [2.66, 2.646, 10.708], [0.95, 5.868, 11.696], [0.784, 2.546, 5.492], [5.471, 4.987, 5.543], [0.204, 5.222, 5.312], [9.85, 6.064, 7.631], [4.435, 9.639, 10.634], [6.876, 1.988, 9.666], [2.287, 9.56, 9.174], [6.724, 6.075, 7.604], [6.056, 6.658, 9.023], [10.397, 4.43, 9.771], [3.447, 3.905, 10.075], [0.319, 4.386, 11.344], [9.876, 7.841, 5.665], [8.093, 5.905, 5.503], [10.466, 9.239, 13.084], [2.8, 4.302, 5.431], [1.184, 4.244, 7.505], [8.525, 8.075, 10.642], [6.236, 0.941, 10.765], [1.476, 6.382, 9.116], [1.969, 1.779, 9.531], [6.879, 4.168, 12.688], [4.73, 4.056, 9.112], [5.565, 5.288, 9.75], [3.598, 0.368, 7.717], [8.024, 10.09, 8.461], [1.096, 7.042, 10.554], [8.216, 7.992, 12.218], [4.524, 2.376, 6.027], [1.084, 0.961, 5.795], [5.212, 10.276, 5.711], [9.383, 9.387, 5.907], [8.841, 1.339, 14.278], [8.322, 1.877, 12.844], [3.423, 1.926, 14.496], [1.238, 4.073, 5.893], [2.177, 0.593, 8.505], [4.113, 4.438, 7.684], [2.513, 7.799, 10.905], [6.049, 7.687, 5.696], [10.487, 1.128, 14.268], [2.629, 0.649, 5.315], [4.654, 7.637, 9.093], [4.833, 0.483, 11.415], [6.734, 9.429, 7.697], [9.28, 9.691, 7.512], [1.032, 0.646, 7.383], [7.817, 2.987, 10.492], [1.504, 3.302, 11.629], [10.104, 7.68, 10.386], [10.432, 10.447, 5.214], [4.257, 4.004, 6.127], [8.234, 10.343, 14.528], [9.526, 4.081, 12.211], [0.864, 10.466, 13.477], [2.206, 10.035, 14.442], [0.467, 5.274, 8.525], [3.161, 0.67, 13.626], [8.305, 9.527, 9.943], [3.882, 1.787, 11.298], [6.55, 6.152, 6.01], [5.981, 10.433, 24.009], [8.446, 9.013, 22.666], [3.431, 10.556, 24.122], [8.235, 7.254, 17.449], [6.89, 4.872, 16.476], [0.786, 1.779, 22.215], [0.653, 3.692, 18.94], [0.454, 10.584, 24.165], [10.282, 2.01, 23.812], [2.038, 2.243, 18.202], [0.72, 8.879, 22.071], [4.538, 7.386, 16.847], [10.049, 5.347, 23.68], [9.906, 10.044, 19.826], [8.354, 10.289, 17.838], [6.328, 8.553, 18.811], [8.303, 7.12, 20.675], [0.702, 5.398, 22.115], [3.542, 7.214, 24.05], [8.47, 5.162, 22.496], [3.024, 1.818, 19.793], [1.046, 3.673, 23.959], [8.915, 7.039, 24.14], [7.202, 10.618, 22.439], [4.363, 5.285, 18.234], [1.805, 7.11, 20.39], [1.966, 3.465, 20.448], [8.478, 3.747, 16.918], [6.01, 1.957, 22.204], [3.023, 6.822, 18.122], [4.686, 8.896, 23.561], [2.375, 3.669, 22.433], [4.765, 9.018, 19.894], [3.198, 8.923, 22.146], [2.087, 10.619, 22.516], [6.771, 5.606, 19.18], [4.737, 1.71, 23.813], [8.993, 1.198, 19.055], [9.996, 2.421, 17.72], [10.108, 8.688, 23.717], [0.855, 7.099, 24.021], [7.522, 0.629, 20.459], [3.276, 5.461, 22.206], [6.915, 3.848, 20.932], [6.263, 2.4, 24.821], [5.082, 5.196, 20.152], [4.333, 7.08, 19.964], [9.133, 3.619, 24.521], [7.412, 6.988, 22.623], [8.439, 4.989, 20.311], [8.521, 1.529, 23.091], [9.848, 5.004, 16.013], [4.805, 5.597, 23.715], [6.253, 6.479, 17.419], [2.097, 10.661, 20.464], [10.392, 7.908, 18.563], [1.376, 5.355, 18.038], [3.962, 3.674, 23.884], [9.409, 5.044, 18.467], [5.774, 9.107, 21.734], [7.387, 2.544, 18.445], [6.034, 7.426, 23.997], [3.216, 1.805, 22.292], [2.169, 7.123, 22.452], [6.214, 2.147, 20.068], [4.771, 0.652, 19.562], [6.494, 4.952, 24.501], [9.596, 3.23, 20.221], [1.143, 8.864, 19.927], [9.82, 7.684, 15.304], [8.431, 8.583, 18.968], [7.323, 3.466, 23.582], [4.591, 0.078, 12.988], [4.504, 3.24, 20.062], [8.388, 2.374, 15.423], [1.517, 3.373, 15.523], [5.828, 6.538, 12.578], [1.996, 7.298, 14.018], [1.921, 0.71, 12.453], [0.952, 10.285, 16.85], [5.935, 10.054, 16.299], [8.626, 8.476, 14.132], [10.326, 6.535, 17.052], [2.906, 8.876, 18.749], [1.532, 7.266, 16.612], [5.806, 5.892, 21.984], [7.092, 7.835, 14.758], [5.658, 3.182, 14.772]]}, "run_times": ["melt and quench of 2 cells with the learned potential PET-MAD, 64 runs (160 atoms): 2,134 to 6,205 s each on 4 vCPUs (AMD EPYC, Intel Xeon).", "r²SCAN relaxation, 126 runs (160 atoms): 122 to 906 s each on 16 vCPUs (AMD EPYC, Intel Xeon).", "HSE06 single point, 4 runs (160 atoms): 405 to 897 s each on 16 vCPUs (AMD EPYC, Intel Xeon)."]}